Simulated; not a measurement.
{"formula": "Cu4O(SeO3)3", "space_group": "P-1", "property": "relaxed structure and formation energy", "method": {"name": "r²SCAN+U (U = 3 eV on Cu)", "program": "dft", "known_error": "On oxides, oxysalts and halides of mono- and divalent Cu in our tests, each left out of the fit of its elements' energies, it missed measured formation enthalpies by 0.02 eV per atom on average. Its competing phases and elements may have used one too. Put on one zero, their energies agreed within 0.13 meV per atom in nine of ten, but about one magnetic run in fifty ended in another state."}, "notes": ["A learned potential took the relaxation's first steps, and DFT finished it. No distortion of lower symmetry was looked for, except any that an order of spins or orbitals brings, so the crystal may be unstable against one.", "The hull is built from a list of measured and predicted phases of these elements, in the same method. Most of those were relaxed by a learned potential and then loosely by DFT, which in a few left the potential's cell as it was.", "The energies of the metals with a U, and of O₂, F₂ and Cl₂, each have a shift that is fitted to measured formation enthalpies.", "A label such as Cu1 counts that element's sites, in the structure's order.", "The formation energy is relative to Cu's fitted energy, trigonal Se and O₂'s fitted energy.", "Our list of phases has no other structure of this formula, so none was compared.", "Its gap is called direct or indirect in the zone of the magnetic cell, which is twice as large as the crystal's primitive cell and folds its bands.", "In our tests on ten oxides and oxychlorides of divalent Cu, the gap in r²SCAN with a U missed measured ones by 0.4 eV on average, and was from 1.0 too narrow to 0.4 too wide.", "r²SCAN+U can choose the wrong magnetic order, or give one to a crystal that really has none."], "caution": "Some of these results are doubtful; see the notes after them.", "structure": {"cell": {"a": 7.996, "b": 8.23, "c": 8.379, "alpha": 77.36, "beta": 65.38, "gamma": 81.04}, "sites": [["Cu", "2i", 0.0129, 0.3744, 0.1742], ["Cu", "2i", 0.1026, 0.1615, 0.4809], ["Cu", "2i", 0.1795, 0.5491, 0.3918], ["Cu", "2i", 0.4121, 0.4418, 0.7389], ["Se", "2i", 0.1029, 0.2105, 0.8327], ["Se", "2i", 0.337, 0.8133, 0.5263], ["Se", "2i", 0.4489, 0.2819, 0.1178], ["O", "2i", 0.0186, 0.6406, 0.0414], ["O", "2i", 0.0307, 0.3854, 0.3943], ["O", "2i", 0.0373, 0.7919, 0.2713], ["O", "2i", 0.1278, 0.9206, 0.5713], ["O", "2i", 0.265, 0.6571, 0.7096], ["O", "2i", 0.2769, 0.323, 0.664], ["O", "2i", 0.2862, 0.3272, 0.0296], ["O", "2i", 0.3542, 0.1365, 0.2968], ["O", "2i", 0.3563, 0.7089, 0.3617], ["O", "2i", 0.411, 0.4619, 0.211]], "relaxed_in": "r²SCAN+U (U = 3 eV on Cu)", "before_relaxation": {"source": "a calculated one from the Materials Project", "space_group": "P-1", "cell": {"a": 7.978, "b": 8.166, "c": 8.369, "alpha": 77.19, "beta": 65.54, "gamma": 81.47}, "sites": [["Cu", "2i", 0.014, 0.3713, 0.1748], ["Cu", "2i", 0.1046, 0.1613, 0.4851], ["Cu", "2i", 0.1787, 0.5508, 0.391], ["Cu", "2i", 0.4107, 0.4375, 0.7367], ["Se", "2i", 0.0976, 0.2036, 0.8374], ["Se", "2i", 0.3381, 0.813, 0.5296], ["Se", "2i", 0.4479, 0.2822, 0.1198], ["O", "2i", 0.0184, 0.6424, 0.0414], ["O", "2i", 0.0298, 0.3855, 0.3956], ["O", "2i", 0.0436, 0.796, 0.269], ["O", "2i", 0.1276, 0.9195, 0.5764], ["O", "2i", 0.263, 0.6511, 0.7117], ["O", "2i", 0.2769, 0.3118, 0.6657], ["O", "2i", 0.2833, 0.3289, 0.0321], ["O", "2i", 0.3514, 0.134, 0.2997], ["O", "2i", 0.3577, 0.7089, 0.3627], ["O", "2i", 0.4108, 0.4627, 0.2152]]}}, "values": {"formation_energy_eV_per_atom": -0.88, "energy_above_hull_meV_per_atom": 0, "band_gap_eV": 1.74, "gap_is_direct": false, "least_direct_gap_eV": 1.76, "density_g_per_cm3": 4.43, "volume_Å3_per_atom": 14.35, "magnetic_order": "antiferromagnetic", "kind_of_order_is_decided_in_this_method": true, "net_moment_μB_per_formula_unit": 0.0, "dimensions_of_bonding": 3, "is_polar": false, "nearest_neighbours_Å": {"Se–O": 1.67, "Cu–O": 1.92}, "neighbours": {"Cu1 and Cu4": "5 O at 1.92 to 2.25 Å [more O from 2.88 Å]", "Cu2 and Cu3": "5 O (4 at 1.92 to 2.00 and 1 at 2.29 to 2.38 Å)", "Se1, Se2 and Se3": "3 O at 1.67 to 1.75 Å [SeO₃ trigonal pyramid]", "O1, O3 and O4": "1 Se at 1.69 to 1.70 Å and 2 Cu (1 at 1.96 to 2.00 and 1 at 2.23 to 2.38 Å)", "O2": "4 Cu (2 at 1.92, 1 at 1.93 and 1 at 1.99 Å)", "O5, O7 and O9": "1 Se at 1.71 to 1.72 Å and 2 Cu at 1.98 to 2.25 Å", "O6 and O8": "1 Se at 1.67 to 1.73 Å and 1 Cu at 1.92 to 1.97 Å (Se–O–Cu 116 to 124°)", "O10": "1 Se at 1.75 Å and 2 Cu at 1.95 and 1.99 Å"}, "shortest_distances_of_other_pairs_Å": {"Cu–Cu": 2.81}, "lowest_mixture_of_other_formulas": [{"formula": "CuSeO3", "space_group": "Pbca", "share_of_atoms": 0.588, "formation_energy_eV_per_atom": -0.882, "structure_is_from": "the Materials Project"}, {"formula": "Cu2O(SeO3)", "space_group": "P2_1/c", "share_of_atoms": 0.412, "formation_energy_eV_per_atom": -0.869, "structure_is_from": "the Materials Project"}], "energy_above_that_mixture_meV_per_atom": -3}, "notes_on_the_results": {"notes": ["The relaxed crystal is itself among the listed phases, one from the Materials Project, and the Materials Project or the COD lists a sample in its space group.", "Occupations of the d shells' natural orbitals, out of 1 for each spin, with U = 3 eV on Cu: Cu1, majority 1.00 × 2, 0.99 × 3 and minority 1.00, 0.99 × 3, 0.32; Cu2, majority 1.00 × 3, 0.99 × 2 and minority 1.00, 0.99 × 3, 0.34; Cu3, majority 1.00 × 3, 0.99 × 2 and minority 1.00 × 2, 0.99, 0.98, 0.34; Cu4, majority 1.00 × 2, 0.99 × 3 and minority 1.00 × 2, 0.99 × 2, 0.32.", "The electrons with a U may settle in several states, and this is the lowest that a search found in this cell."]}, "run_times": {"relaxation_and_ground_state": ["The learned potential PET-MAD, first guess at the structure, which DFT may not use (34 atoms): 12 s on 4 vCPUs (Intel Xeon).", "r²SCAN+U single point, 64 runs: from 10 s (34 atoms, 3×3×3 k-mesh, spin-polarised, light settings) to 2.0 min (68 atoms, 48 k-points, spin-polarised) on 16 vCPUs, summing to 33 min.", "r²SCAN+U search for the lowest filling of the orbitals (34 atoms, 8 k-points, spin-polarised, light settings): 5.8 min on 4 vCPUs (AMD EPYC).", "r²SCAN+U search for the lowest filling of the orbitals (68 atoms, 4 k-points, spin-polarised, light settings): 32 s on 16 vCPUs (AMD EPYC).", "r²SCAN+U relaxation, 3 runs (spin-polarised): from 43 s (68 atoms, 12 k-points, 7 steps) to 2.2 min (34 atoms, 96 k-points, 6 steps) on 16 vCPUs (AMD EPYC), summing to 3.8 min.", "r²SCAN+U single point with band energies, 2 runs (68 atoms, 48 k-points, spin-polarised): 3.5 min (bands at 30 k-points) and 4.8 min (bands at 77 k-points) on 16 vCPUs (AMD EPYC).", "Together these used 13 vCPU-hours."]}}